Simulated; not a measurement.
{"formula": "Mn2CoPt8", "space_group": "C2/m", "property": "orbital make-up of the electronic states", "method": {"name": "r²SCAN, with Löwdin's projections of the states", "program": "our DFT code", "known_error": "In our tests on 61 crystals, our DFT code and VASP agreed within 0.05 eV on a centre and 1 point on a share nine times in ten, but another choice of orbitals often changes a share by 10 to 60% of itself, and typically moves a centre by 0.1 eV, or by 0.3 for an early metal's d and 0.7 for a metal's p."}, "notes": ["Our DFT code projects the states on free atoms' orbitals, made orthogonal by Löwdin's method, and our own script averages over energy, so counts and shares are approximate.", "A shell's centre is the mean energy of the middle 80% of its filled states, over all its element's atoms, and its marks are the means around their 10% and 90% points. Its count includes its share of the bonds, so a formally empty shell has one too.", "Energies are from the Fermi level, and states are counted down to −12 eV. A shell may have gaps between its marks, so its centre is a mean and needn't be a level. Weight in a distant band can pull a mark far out, and the centre too.", "Densities of states are of both spins, and are converged to about 5%, except beside narrow peaks and in dips. Those at the Fermi level are averaged over about 0.1 eV, so beside a steep edge they take in its tail.", "The rest of the states lies in shells that aren't named, such as most elements' outer s, or in no orbital, as between the atoms. Most metals' empty p shells aren't projected on, so their neighbours' counts and shares take in part of that weight.", "These states are calculated without spin–orbit coupling, which would split Pt 5d.", "The remaining notes are on the crystal's structure and ground state.", "r²SCAN puts the magnetic metals Cr, Fe and Co too low in energy beside many of their compounds, so one that has been made can seem unstable, most of all where that element is among its competing phases.", "r²SCAN can give a metal moments that are too large, or that the real one lacks, and can choose the wrong order."], "caution": "The crystal's structure or ground state is in some doubt; see the notes after the results.", "structure": {"cell": {"a": 13.999, "b": 3.924, "c": 6.165, "beta": 105.59}, "sites": [["Mn", "4i", 0.2744, 0, 0.3578], ["Co", "2a", 0, 0, 0], ["Pt", "4i", 0.0944, 0, 0.4495], ["Pt", "4i", 0.1793, 0, 0.9154], ["Pt", "4i", 0.3612, 0, 0.8111], ["Pt", "4i", 0.4537, 0, 0.2728]], "relaxed_in": "r²SCAN", "starting_structure": "a calculated one from the Alexandria database"}, "values": {"filled_shells": {"Mn 3d": {"electrons_per_atom": 5.5, "centre_eV": -3.11, "lower_mark_eV": -5.3, "upper_mark_eV": -1.1}, "Co 3d": {"electrons_per_atom": 7.5, "centre_eV": -2.9, "lower_mark_eV": -5.2, "upper_mark_eV": -0.7}, "Pt 5d": {"electrons_per_atom": 9.0, "centre_eV": -3.49, "lower_mark_eV": -6.0, "upper_mark_eV": -0.9}}, "states_at_the_fermi_level_per_eV_per_atom": 0.72, "mean_states_per_eV_per_atom_in_ranges_from_the_fermi_level": {"−1.5 to 0 eV": 1.07, "−0.3 to 0 eV": 0.76, "0 to 0.3 eV": 0.72, "0 to 1.5 eV": 0.59}, "shares_at_the_fermi_level_percent": {"Pt 5d": 75, "Co 3d": 9, "Mn 3d": 5, "the rest": 11}, "states_at_the_fermi_level_per_eV_per_atom_of_its_element": {"Mn 3d": 0.22, "Co 3d": 0.69, "Pt 5d": 0.74}}, "ground_state": {"method": "r²SCAN", "program": "our DFT code", "energy_above_hull_meV_per_atom": 78, "magnetic_order": "ferrimagnetic", "kind_of_order_is_decided_in_this_method": false}, "notes_on_the_results": {"notes": ["Within 1.5 eV of the Fermi level the density of states, per eV and atom and averaged over about 0.1 eV, is highest (1.37) at the lower end of that range. Within 1.5 eV of the Fermi level it is lowest (0.46) at the upper end of that range.", "The remaining notes are on the crystal's structure and ground state.", "The magnetic order is undecided, since most of the net moment is that of Co spins, alone or in chains or layers, on which the other spins' couplings largely cancel, and no order was obtained that differs only in that these alternate.", "In its magnetic order, a distortion shifts atoms by up to 0.01 Å, which is averaged out in the structure that is given."]}, "run_times": {"this_property": ["Our DFT code, r²SCAN single point with density of states (11 atoms, 600 k-points, 3,179-point k-mesh for the density of states, spin-polarised): 19 min on 16 vCPUs (Intel Xeon)."]}}